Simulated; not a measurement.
{"formula": "ScSe", "space_group": "Fm-3m", "property": "dilute substitutional solute", "of": {"solute": "Si"}, "method": {"name": "r²SCAN supercell, relaxed in a fixed cell and corrected for its strain", "program": "dft", "known_error": "In pure non-magnetic metals, plain r²SCAN missed 22 measured heats of solution by 0.13 eV on average and up to 0.5, 32 changes of volume by 0.6 Å³ and up to 3.8, with transition metals' the worst, and 18 bindings with a vacancy by 0.07 eV and up to 0.2, and all three heats at saturation were 0.3 to 0.7 eV too high; no compound was checked."}, "notes": ["One atom of Si took the place of one of Se or Sc in a supercell of 54 atoms that repeats every 11.6 Å, and the atoms were relaxed in the fixed cell. Each of two unlike sites was calculated.", "The remaining notes are on the crystal's structure and ground state.", "A real form can lie above another if it is made at high pressure or temperature. DFT can also misrank two forms, as r²SCAN puts rutile above anatase, and hcp Co above bcc."], "caution": "The crystal's structure or ground state is in some doubt; see the notes after the results.", "structure": {"cell": {"a": 5.46}, "sites": [["Sc", "4a", 0, 0, 0], ["Se", "4b", 0.5, 0.5, 0.5]], "relaxed_in": "r²SCAN", "starting_structure": "a measured one from the Crystallography Open Database"}, "values": {"replaces": "Se", "heat_of_solution_from_its_element_eV": -2.34, "chemical_potential_of_the_replaced_atom_for_that_heat_from_its_element_eV": -3.57, "heat_of_solution_at_saturation_eV": 0.04, "change_of_volume_Å3_per_solute_atom": 2.9, "strongest_binding_with_a_neighbouring_vacancy_that_is_not_rare_at_that_chemical_potential_eV": -0.92, "that_vacancy_is_of": "Sc"}, "ground_state": {"method": "r²SCAN", "program": "dft", "energy_above_hull_meV_per_atom": 33, "magnetic_order": "none"}, "notes_on_the_results": {"notes": ["Its heat of solution on Se is −2.34 eV, counted from Si (space group Fd-3m), so dissolving it gives off heat. That is for the growth of the host that favours the solute most, with a chemical potential, counted from the element at 0 K, of −3.57 eV for Se, in equilibrium with solid Sc₃Se₂ from Alexandria. The heat would be 4.13 eV on Sc, in the growth that favours each. So those differences needn't be site preferences. The Si prefers the site of Se to that of Sc by 6.70 eV where the host is grown poorest in Se, and the site of Se to that of Sc by 6.22 eV where it is poorest in Sc. At saturation the heat on Se is 0.04 eV, with chemical potentials, counted from the elements at 0 K, of −2.14 eV for Si and −3.33 eV for Se, in equilibrium with solid Sc₆SiSe₅ from Alexandria. That heat depends on how stable solid Sc₆SiSe₅ really is, for which only a predicted structure was used. The higher the heat at saturation, the less dissolves.", "With the Si on Se, relaxing moves the nearest atoms: 6 Sc by 0.15 Å inwards. The Si stays on the site, and as nearest neighbours has 6 Sc at 2.58 Å. By the cell's stress and the host's bulk modulus, each atom of Si would swell the crystal by 2.9 Å³, or 14% of a mean atom's volume. This state has no moments, and no run started with one on the solute.", "On Sc the Si would change the volume by +0.3 Å³, and has 6 Se at 2.65 Å.", "Its binding energy with a vacancy of Sc at 2.73 Å is −0.92 eV, so they repel. There the Si, which is on Se, moves 0.05 Å towards the empty site. With other neighbours it is −0.03 eV for Se at 3.86 Å. Each is counted from the solute and the vacancy in cells of their own, with every cell corrected for its strain. A lone vacancy takes 0.17 eV on Sc and 0.51 eV on Se, in the growth for which the heat of solution is given. A kind that takes over 0.3 eV more than the cheapest is rare, and its binding doesn't count.", "No site between the atoms was calculated. Each cell was relaxed again after the Si, or a lone vacancy's neighbour, had been pushed 0.3 Å off its place, so that no symmetry could hold it. That gained no more than 0.02 eV. A lower form may still have been missed. Zero-point motion and the entropy of vibrations are left out.", "The remaining notes are on the crystal's structure and ground state.", "The crystal lies 33 meV per atom above another structure of this formula, one built by analogy with a form of ScTe, in space group P6_3/mmc."]}, "run_times": {"this_property": ["Choice of a supercell: 4 s on 16 vCPUs (AMD EPYC).", "r²SCAN single point (2 atoms, 15×15×15 k-mesh): 7 s on 4 vCPUs (AMD EPYC).", "r²SCAN single point, 2 runs (2 atoms, 15×15×15 k-mesh): 6 to 7 s each on 4 vCPUs (AMD EPYC).", "r²SCAN single point, 12 runs: from 14 s (54 atoms, 16 k-points, spin-polarised) to 87 s (53 atoms, 5×5×5 k-mesh) on 16 vCPUs (AMD EPYC), summing to 6.7 min.", "r²SCAN relaxation in a fixed cell, 18 runs (16 k-points): from 13 s (54 atoms, 5 steps) to 86 s (54 atoms, 6 steps) on 16 vCPUs (AMD EPYC), summing to 12 min.", "Together these used 4.9 vCPU-hours.", "Its runs, timed or not, include those on the perfect crystal, but not any shared ones behind its elements' energies and its competing phases."]}}